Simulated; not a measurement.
{"fragment": "AlH2", "formula": "AlH2", "face": "Al₃Ti(110)", "about": "Part of a network of reactions for the thermal atomic layer deposition of Al3Ti on itself. The slab was cut from the crystal at rev-vdW-DF2's lattice (a = 3.833, c = 8.610 Å), and is 8.1 Å thick, with its lowest 57% of atoms held and Al outermost. In rev-vdW-DF2 it had the lowest surface energy of 23 endings of 9 low-index faces that aren't polar, each in its smallest cell, at chemical potentials midway between those of the film's equilibria with its two neighbouring solids. In rev-vdW-DF2's tests of this slab with Cl, CO and an adatom, a finer k-mesh than the energies' moved an energy of adsorption by up to 0.03 eV (1.9%), a wider cell (where the site was the same) by 0.007 eV (0.5%), and more held layers by 0.07 eV (4.5%), where the percentages are of those energies' mean size.", "method": "Plane-wave PAW DFT. rev-vdW-DF2 made the structures and vibrations, from starts that learned potentials proposed, and r²SCAN+rVV10, optB88-vdW and RPBE are single points on those structures. optB88-vdW is close kin to rev-vdW-DF2, so their agreement shows little, and RPBE has no dispersion, so it binds large fragments too weakly. A star marks what is adsorbed. Each fragment is alone in its cell on a clean face, where a film that grows is crowded and rough. Energies are electronic, with no zero-point energy unless they say so. The slab is Al66Ti18, with its lowest 48 atoms held, in a cell of 1.40 nm² by 25 Å, with a dipole correction. Its k-mesh is 2×2 shifted for structures and 3×3 shifted for energies, which are extrapolated from a Gaussian smearing of 0.2 eV. Each energy had a search for lower electronic states. rev-vdW-DF2's also tested for a magnet, and the other methods have spin only where it found one. Free molecules and solids were relaxed in rev-vdW-DF2 too, in cells and meshes of their own, and each method has one cutoff for them and the slab. Atoms count as bonded within 1.22 times the sum of their covalent radii plus 0.1 Å, and hollows of different stacking aren't told apart. Wavenumbers are with the slab held still, so by the reduced mass the stretch of a bond to one of its atoms is too low, by up to about half where that atom is much the lighter.", "search": "The learned potential PET-MAD relaxed 32 starts, which were made by docking it at random sites. It then tried 16 changes to the lowest. Another learned potential relaxed 96 more starts. DFT relaxed 4 of the proposed structures.", "known_errors": ["Against 9 binding energies of H, O and small molecules on Ru, Rh and Ir, derived from measurements, the mean absolute error was 0.33 eV (29% of the mean size) in rev-vdW-DF2, 0.49 (43%) in r²SCAN+rVV10, 0.33 (29%) in optB88-vdW and 0.29 (25%) in RPBE. In rev-vdW-DF2, all of them were too strong. RPBE's error is mostly that of NH₃ and two alkanes, which it binds too weakly or not at all. In rev-vdW-DF2, 7 differences between them of over 0.2 eV (0.61 on average) were 25% off, and 100% had the right sign. So rev-vdW-DF2 missed our pass mark (0.2 eV and 25%, with differences under 50% off and 85% right in sign). Trends between faces are barely tested. No measured case had a halogen, a precursor or a large ligand, or was on Mo or a compound.", "In all 26 whole reactions that were checked against tabulated enthalpies (of metal halides, carbonyls and RuO₄), all four methods put the way from the gaseous precursor to the film too far uphill, by a mean 1.6 to 1.9 eV a molecule (47% to 57% of the mean size). Their spread doesn't show this error, and how it's shared among the steps is unknown.", "A random 75 early fragments were searched again, about three times as hard and from another seed. In rev-vdW-DF2 that found a state over 0.1 eV lower (3% of a mean formation energy) in 6 of them, by at most 0.8 eV. The larger ones among them had had about 50 to 65 starts on PET-MAD, where later ones have 112."], "first_starts_that_became_something_else_on_PET-MAD": {"AlH* + H*": 2}, "formation_energy_eV": {"reaction": "Al(solid) + H2(g) → AlH2*", "rev-vdW-DF2": -0.35, "r²SCAN+rVV10": -0.4, "optB88-vdW": -0.42, "RPBE": -0.16, "range": "0.26 eV, 78% of their mean size (0.07 eV without RPBE)", "signs": "agree"}, "in_rev-vdW-DF2": {"bonded": "Al to 3 Al and 1 Ti; H to 1 Al", "bonds_to_the_slab_Å": {"Al1–Al(s)": [2.65, 2.85, 2.96], "Al1–Ti(s)": [2.66], "H3–Al(s)": [1.73]}, "own_bonds_Å": {"Al1–H2": 1.6, "Al1–H3": 1.83}, "bader_charge_e": -0.61, "bader_charges_e": {"Al1": 0.95, "H2": -0.69, "H3": -0.86}, "work_function_eV": {"clean": 4.3, "with_it": 4.47}, "d_band_centre_of_the_bonded_atoms_when_clean_eV": 1.23, "largest_move_of_a_slab_atom_Å": 0.17, "wavenumbers_cm-1": "119 191 253 325 463 484 1040 1340 1828", "poses_and_their_eV_above_it_on_the_structures_mesh": [["Al to 3 Al and 1 Ti; H to 1 Al", 0.0], ["Al to 4 Al and 1 Ti; H to 1 Al (×2)", 0.21], ["Al to 3 Al and 1 Ti; H to 1 Ti", 0.25], ["Al to 5 Al; H to 1 Al (×2)", 0.51]], "structure_Å": "Al1 0.00 0.00 1.34; H2 -0.46 0.32 2.84; H3 1.18 -1.35 1.73; Ti(s) -0.21 0.23 -1.30; Al(s) 1.18 2.37 0.00; Al(s) -1.58 -1.94 -0.03; Al(s) 1.24 -2.00 0.13"}, "run_times": ["a search for a fragment's poses with the learned potential PET-MAD (87 atoms): 103 s on 16 vCPUs (AMD EPYC).", "relaxations with a learned potential, and not DFT (87 atoms): 12 s on one shared H100.", "rev-vdW-DF2 relaxation of a slab, 5 runs (84 to 87 atoms): 22 to 53 s each on 16 vCPUs (AMD EPYC, Intel Xeon).", "rev-vdW-DF2 single point on a slab, with a search for lower electronic states, 3 runs (84 to 87 atoms): 16 to 228 s each on 16 vCPUs (AMD EPYC).", "r²SCAN+rVV10 single point on a slab, with a search for lower electronic states, 2 runs (84 to 87 atoms): 87 to 154 s each on 16 vCPUs (AMD EPYC).", "optB88-vdW single point on a slab, with a search for lower electronic states, 2 runs (84 to 87 atoms): 23 to 51 s each on 16 vCPUs (AMD EPYC).", "RPBE single point on a slab, with a search for lower electronic states, 2 runs (84 to 87 atoms): 21 to 24 s each on 16 vCPUs (AMD EPYC).", "rev-vdW-DF2 force constants of an adsorbate by finite differences in the DFT code (87 atoms): 156 s on 16 vCPUs (AMD EPYC)."]}